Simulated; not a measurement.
{"material": "amorphous Y₀.₉Al₀.₁O₁.₅ on Si", "family": "amorphous insulators on silicon, germanium and other cubic channels", "design": {"channel": "Si", "host": "Y", "guest": "Al", "share": 0.1, "nitrogen": 0}, "what": "one periodic stack of amorphous Y₀.₉Al₀.₁O₁.₅ and Si(001), with two interfaces", "formula": "Al4Y40O82Si88", "method": "A stack is periodic, with two abrupt interfaces on Si(001), and has no native oxide, interlayer, hydrogen or fixed charge. The insulator has just enough extra anions to take the electrons of the faces' cut bonds. The insulator was melted and quenched between the faces by the learned potential PET-MAD, with every mass set to 25 u, under restraints that keep the channel whole, its back bonds free of anions, the anions apart and the film unpolarised. Then r²SCAN relaxed it for up to about eight steps at one k-point, with the channel's inner planes held, and lined up the two sides by the potentials at their atoms. The insulator's edges are medians over 6 cells of the glass alone, which PET-MAD quenched and r²SCAN relaxed. They are from PBE0 with 1/ε∞ of exact exchange, in one snapshot of PET-MAD's zero-point and 300 K vibrations. The channel's edges are HSE06's at r²SCAN's lattice, with the valence edge raised as spin–orbit coupling raises r²SCAN's. The code is our DFT code, but for the channel's lattice and spin–orbit shift and the glass's ε∞, which are VASP's.", "check_against_measurements": {"summary": "This method failed its check, against internal photoemission from one group on 12 channels and photoemission from seven groups on silicon. Between channels, a change in the insulator's conduction edge over the channel's valence edge was 0.68 eV off (root mean square), where 0.5 was allowed and predicting no change gives 0.70. A change of insulator was 0.69 eV off for electrons, against 0.64, and 0.87 for holes, against 0.92. Without silica, both were about twice as far off as predicting no change. Against internal photoemission, the conduction edges of insulators other than silica lay 0.5 eV too low on silicon, on average, and 0.5 eV too high on germanium. Barriers for holes were 0.7 eV too high on average, and Al₂O₃'s and HfO₂'s on silicon 0.9 to 2.3 eV too high. Nine of the alloy channels weren't compared, SiGe among them. The channel's gap, which the barrier for electrons subtracts, is unchecked, as are the density, the permittivity and the bonds.", "properties": {}}, "caveats": ["The potential feels no long-range field, and it sets where the ions near the interface end up, and so the interface's dipole. Melting eight pairs again in r²SCAN moved their mean barriers by up to 0.7 eV, and the standard errors leave that out.", "A stack has a gap if r²SCAN gives it over 0.3 eV at its one k-point. The others are averaged in, and the mean is unsound if they are the majority.", "By our own rule, a cell is partly crystallised if its cations' strongest Bragg peak is over half a perfect crystal's. Glassy ones have 0.15 to 0.4 of it, and some lie between.", "The hybrid's gaps of these glasses can miss those of real films by about 2 eV either way. Silica's is 9.9 eV against a measured 8.9 (Afanas'ev and Stesmans, 2000)."], "against_photoemission": "This very pair wasn't compared. In the check's Y₂O₃ on Si, the insulator's conduction edge over the channel's valence edge is 0.13 eV below the median of 2 series of measurements (whose values span 0.4 eV), and the barrier for holes is 0.14 eV below the median of 2 series of measurements (whose values span 0.8 eV). This design may miss by another amount.", "this_stack": {"electron_barrier_ev": 1.889, "hole_barrier_ev": 2.837, "r2scan_gap_at_one_k_point_ev": 1.199}, "mean_of_all_stacks": {"electron_barrier_ev": 1.835, "hole_barrier_ev": 2.892, "percent_with_a_gap": 100.0}, "partly_crystallised": false, "strongest_bragg_peak_of_the_cations": 0.396, "mean_atom_of_the_channel_faces": {"bonds_to_insulator_anions": 2.0, "bonds_to_insulator_cations": 0.0, "bonds_along_the_face": 0.0, "share_with_under_four_bonds": 0.0}, "largest_force_left_ev_angstrom": 0.098, "quench_ps": 14.1, "structure_from_learned_potential": {"lattice_angstrom": [[10.88, 0.0, 0.0], [0.0, 10.88, 0.0], [0.0, 0.0, 30.628]], "sites_fractional": [["Si", 0.0181, 0.0267, 0.4403], ["Si", 0.2296, 0.2312, 0.4502], ["Si", 0.0335, 0.5096, 0.4506], ["Si", 0.2417, 0.7258, 0.4504], ["Si", 0.5365, 0.0261, 0.4499], ["Si", 0.7417, 0.2482, 0.434], ["Si", 0.5311, 0.5058, 0.4404], ["Si", 0.7355, 0.7233, 0.4489], ["Si", 0.1302, 0.3711, 0.4018], ["Si", 0.3776, 0.1232, 0.4063], ["Si", 0.1309, 0.8707, 0.4039], ["Si", 0.379, 0.6222, 0.4026], ["Si", 0.6288, 0.3788, 0.3909], ["Si", 0.883, 0.1311, 0.395], ["Si", 0.6309, 0.8729, 0.4045], ["Si", 0.883, 0.6191, 0.4056], ["Si", 0.0057, 0.2576, 0.3536], ["Si", 0.2536, 0.9989, 0.3583], ["Si", 0.0007, 0.7503, 0.3582], ["Si", 0.2534, 0.4994, 0.3567], ["Si", 0.4939, 0.2465, 0.3553], ["Si", 0.7512, 0.9978, 0.356], ["Si", 0.5008, 0.7524, 0.3577], ["Si", 0.7603, 0.5074, 0.3541], ["Si", 0.125, 0.125, 0.3108], ["Si", 0.375, 0.375, 0.3108], ["Si", 0.125, 0.625, 0.3108], ["Si", 0.375, 0.875, 0.3108], ["Si", 0.625, 0.125, 0.3108], ["Si", 0.875, 0.375, 0.3108], ["Si", 0.625, 0.625, 0.3108], ["Si", 0.875, 0.875, 0.3108], ["Si", 0.0, 0.0, 0.2664], ["Si", 0.25, 0.25, 0.2664], ["Si", 0.0, 0.5, 0.2664], ["Si", 0.25, 0.75, 0.2664], ["Si", 0.5, 0.0, 0.2664], ["Si", 0.75, 0.25, 0.2664], ["Si", 0.5, 0.5, 0.2664], ["Si", 0.75, 0.75, 0.2664], ["Si", 0.125, 0.375, 0.222], ["Si", 0.375, 0.125, 0.222], ["Si", 0.125, 0.875, 0.222], ["Si", 0.375, 0.625, 0.222], ["Si", 0.625, 0.375, 0.222], ["Si", 0.875, 0.125, 0.222], ["Si", 0.625, 0.875, 0.222], ["Si", 0.875, 0.625, 0.222], ["Si", 0.0, 0.25, 0.1776], ["Si", 0.25, 0.0, 0.1776], ["Si", 0.0, 0.75, 0.1776], ["Si", 0.25, 0.5, 0.1776], ["Si", 0.5, 0.25, 0.1776], ["Si", 0.75, 0.0, 0.1776], ["Si", 0.5, 0.75, 0.1776], ["Si", 0.75, 0.5, 0.1776], ["Si", 0.125, 0.125, 0.1332], ["Si", 0.375, 0.375, 0.1332], ["Si", 0.125, 0.625, 0.1332], ["Si", 0.375, 0.875, 0.1332], ["Si", 0.625, 0.125, 0.1332], ["Si", 0.875, 0.375, 0.1332], ["Si", 0.625, 0.625, 0.1332], ["Si", 0.875, 0.875, 0.1332], ["Si", 0.0019, 0.9967, 0.0863], ["Si", 0.2502, 0.2504, 0.0881], ["Si", 0.9972, 0.5019, 0.0887], ["Si", 0.2501, 0.751, 0.0877], ["Si", 0.5008, 0.9984, 0.088], ["Si", 0.7513, 0.2472, 0.0907], ["Si", 0.4945, 0.5035, 0.0868], ["Si", 0.7478, 0.7519, 0.087], ["Si", 0.128, 0.3812, 0.0445], ["Si", 0.3706, 0.1197, 0.044], ["Si", 0.1278, 0.8713, 0.0403], ["Si", 0.3703, 0.6307, 0.0395], ["Si", 0.6218, 0.3666, 0.048], ["Si", 0.8717, 0.1248, 0.044], ["Si", 0.6223, 0.874, 0.0405], ["Si", 0.8682, 0.6223, 0.0429], ["Si", 0.9818, 0.2724, 0.0041], ["Si", 0.2691, 0.9836, 0.9947], ["Si", 0.0111, 0.7283, 0.9984], ["Si", 0.2232, 0.5255, 0.9952], ["Si", 0.5137, 0.2298, 0.0029], ["Si", 0.7268, 0.025, 0.9981], ["Si", 0.4778, 0.7722, 0.9932], ["Si", 0.7542, 0.4702, 0.0021], ["O", 0.3, 0.7683, 0.4957], ["O", 0.9993, 0.2983, 0.6971], ["O", 0.0762, 0.559, 0.8311], ["O", 0.0558, 0.0359, 0.8721], ["O", 0.8172, 0.5471, 0.5536], ["Y", 0.6805, 0.2147, 0.6201], ["Y", 0.047, 0.3359, 0.8233], ["Y", 0.4304, 0.2258, 0.8248], ["O", 0.3354, 0.5597, 0.6617], ["O", 0.6392, 0.1425, 0.4505], ["O", 0.3653, 0.3646, 0.8739], ["O", 0.6867, 0.4852, 0.9559], ["Y", 0.612, 0.3986, 0.7207], ["Y", 0.2593, 0.5494, 0.8711], ["O", 0.7615, 0.0651, 0.8583], ["O", 0.7725, 0.3169, 0.4789], ["O", 0.3221, 0.0816, 0.7273], ["Y", 0.8668, 0.3406, 0.5417], ["O", 0.0874, 0.0334, 0.7451], ["O", 0.4751, 0.2182, 0.5817], ["O", 0.2551, 0.9574, 0.5624], ["O", 0.2659, 0.116, 0.6437], ["Y", 0.1394, 0.6014, 0.6429], ["O", 0.4894, 0.5899, 0.8736], ["O", 0.3791, 0.8842, 0.9828], ["O", 0.6464, 0.3847, 0.5623], ["O", 0.4595, 0.8369, 0.6181], ["O", 0.2071, 0.2918, 0.7753], ["O", 0.0287, 0.2348, 0.9553], ["O", 0.8776, 0.381, 0.9887], ["Y", 0.4141, 0.7329, 0.6862], ["Y", 0.146, 0.6913, 0.775], ["Y", 0.878, 0.6217, 0.8259], ["O", 0.7717, 0.0774, 0.6658], ["Y", 0.9447, 0.4718, 0.7296], ["O", 0.5512, 0.059, 0.7932], ["O", 0.0298, 0.2103, 0.5601], ["Al", 0.6166, 0.7951, 0.6166], ["Y", 0.7587, 0.2372, 0.8166], ["O", 0.5009, 0.3829, 0.7824], ["Y", 0.4074, 0.0379, 0.5976], ["O", 0.1506, 0.8532, 0.8163], ["Y", 0.4238, 0.422, 0.6212], ["O", 0.6044, 0.2651, 0.8687], ["Y", 0.7709, 0.5217, 0.6269], ["O", 0.7966, 0.9389, 0.7566], ["Y", 0.9463, 0.6944, 0.5538], ["O", 0.7717, 0.5332, 0.7024], ["O", 0.5369, 0.8561, 0.7322], ["Y", 0.3099, 0.4516, 0.7354], ["Y", 0.7521, 0.732, 0.7297], ["O", 0.1314, 0.5448, 0.7164], ["Y", 0.2666, 0.2611, 0.9252], ["O", 0.8644, 0.3368, 0.6155], ["Y", 0.914, 0.112, 0.9073], ["Y", 0.3016, 0.7576, 0.5686], ["O", 0.9339, 0.672, 0.6258], ["Y", 0.5909, 0.0766, 0.9038], ["O", 0.3971, 0.1017, 0.8881], ["O", 0.4741, 0.799, 0.8251], ["O", 0.7752, 0.9937, 0.9485], ["O", 0.1378, 0.6369, 0.5657], ["Al", 0.2056, 0.1309, 0.7658], ["O", 0.0146, 0.4537, 0.4998], ["O", 0.2698, 0.2969, 0.4949], ["O", 0.5154, 0.0995, 0.6629], ["Y", 0.9783, 0.9604, 0.8106], ["Y", 0.5424, 0.4228, 0.9091], ["O", 0.6951, 0.6831, 0.7958], ["Y", 0.0836, 0.034, 0.5382], ["O", 0.6272, 0.6166, 0.4607], ["O", 0.2762, 0.47, 0.9502], ["O", 0.9439, 0.1678, 0.7955], ["O", 0.2729, 0.809, 0.7302], ["O", 0.5318, 0.7218, 0.9477], ["Y", 0.5689, 0.248, 0.5191], ["O", 0.3119, 0.7641, 0.8925], ["O", 0.613, 0.3875, 0.6498], ["Y", 0.0604, 0.2487, 0.6298], ["O", 0.5085, 0.4286, 0.4849], ["Y", 0.507, 0.6019, 0.7999], ["O", 0.7799, 0.7705, 0.4967], ["O", 0.7369, 0.1565, 0.5513], ["O", 0.4584, 0.2888, 0.9583], ["O", 0.3892, 0.5436, 0.5609], ["O", 0.3048, 0.5742, 0.7966], ["Y", 0.9128, 0.1332, 0.7203], ["Al", 0.3781, 0.1654, 0.6824], ["Y", 0.2101, 0.4542, 0.5392], ["O", 0.2188, 0.7856, 0.6416], ["O", 0.5361, 0.0096, 0.503], ["O", 0.2803, 0.0743, 0.8128], ["O", 0.1265, 0.3786, 0.888], ["Y", 0.8613, 0.9157, 0.6324], ["O", 0.1031, 0.6139, 0.9801], ["Y", 0.633, 0.0342, 0.7203], ["O", 0.849, 0.592, 0.8957], ["Y", 0.3859, 0.9194, 0.7778], ["O", 0.6025, 0.8714, 0.8894], ["O", 0.6155, 0.1262, 0.982], ["Y", 0.1801, 0.9547, 0.6826], ["Y", 0.7847, 0.7761, 0.9166], ["O", 0.9403, 0.6826, 0.7574], ["O", 0.7217, 0.2271, 0.7415], ["O", 0.9424, 0.9915, 0.4842], ["Y", 0.761, 0.9697, 0.5241], ["O", 0.9415, 0.9047, 0.5652], ["O", 0.6961, 0.9019, 0.5851], ["Y", 0.6038, 0.558, 0.5366], ["O", 0.3981, 0.3211, 0.6904], ["O", 0.2231, 0.0484, 0.9502], ["Al", 0.4752, 0.7535, 0.8886], ["O", 0.1881, 0.4025, 0.6081], ["Y", 0.9522, 0.4361, 0.9194], ["Y", 0.2405, 0.9529, 0.8772], ["O", 0.8888, 0.2947, 0.8762], ["O", 0.1285, 0.1174, 0.4633], ["O", 0.6138, 0.6391, 0.6026], ["O", 0.0144, 0.0372, 0.6562], ["O", 0.1375, 0.6176, 0.4619], ["O", 0.8524, 0.822, 0.8504], ["O", 0.9428, 0.7935, 0.9585], ["Y", 0.6691, 0.8921, 0.8192], ["O", 0.7078, 0.8051, 0.6646], ["O", 0.5, 0.5805, 0.7271], ["O", 0.8758, 0.4234, 0.7947]]}, "structure_after_r2scan": {"lattice_angstrom": [[10.88, 0.0, 0.0], [0.0, 10.88, 0.0], [0.0, 0.0, 30.628]], "sites_fractional": [["Si", 0.0158, 0.0274, 0.4413], ["Si", 0.2278, 0.2316, 0.4504], ["Si", 0.0328, 0.5098, 0.4498], ["Si", 0.241, 0.7256, 0.45], ["Si", 0.5356, 0.0271, 0.4485], ["Si", 0.7391, 0.2504, 0.4336], ["Si", 0.5291, 0.508, 0.439], ["Si", 0.7326, 0.727, 0.4488], ["Si", 0.1292, 0.371, 0.4016], ["Si", 0.3757, 0.1237, 0.4064], ["Si", 0.1287, 0.8712, 0.4047], ["Si", 0.3773, 0.6237, 0.4019], ["Si", 0.6271, 0.3794, 0.39], ["Si", 0.8822, 0.1321, 0.3956], ["Si", 0.6302, 0.8745, 0.4035], ["Si", 0.8819, 0.621, 0.4064], ["Si", 0.0053, 0.2569, 0.3534], ["Si", 0.252, 0.9987, 0.3583], ["Si", 0.0004, 0.7502, 0.3582], ["Si", 0.2526, 0.4992, 0.3562], ["Si", 0.4928, 0.2457, 0.355], ["Si", 0.7517, 0.9989, 0.3557], ["Si", 0.5009, 0.7522, 0.3569], ["Si", 0.7605, 0.5082, 0.3541], ["Si", 0.125, 0.125, 0.3108], ["Si", 0.375, 0.375, 0.3108], ["Si", 0.125, 0.625, 0.3108], ["Si", 0.375, 0.875, 0.3108], ["Si", 0.625, 0.125, 0.3108], ["Si", 0.875, 0.375, 0.3108], ["Si", 0.625, 0.625, 0.3108], ["Si", 0.875, 0.875, 0.3108], ["Si", 0.0, 0.0, 0.2664], ["Si", 0.25, 0.25, 0.2664], ["Si", 0.0, 0.5, 0.2664], ["Si", 0.25, 0.75, 0.2664], ["Si", 0.5, 0.0, 0.2664], ["Si", 0.75, 0.25, 0.2664], ["Si", 0.5, 0.5, 0.2664], ["Si", 0.75, 0.75, 0.2664], ["Si", 0.125, 0.375, 0.222], ["Si", 0.375, 0.125, 0.222], ["Si", 0.125, 0.875, 0.222], ["Si", 0.375, 0.625, 0.222], ["Si", 0.625, 0.375, 0.222], ["Si", 0.875, 0.125, 0.222], ["Si", 0.625, 0.875, 0.222], ["Si", 0.875, 0.625, 0.222], ["Si", 0.0, 0.25, 0.1776], ["Si", 0.25, 0.0, 0.1776], ["Si", 0.0, 0.75, 0.1776], ["Si", 0.25, 0.5, 0.1776], ["Si", 0.5, 0.25, 0.1776], ["Si", 0.75, 0.0, 0.1776], ["Si", 0.5, 0.75, 0.1776], ["Si", 0.75, 0.5, 0.1776], ["Si", 0.125, 0.125, 0.1332], ["Si", 0.375, 0.375, 0.1332], ["Si", 0.125, 0.625, 0.1332], ["Si", 0.375, 0.875, 0.1332], ["Si", 0.625, 0.125, 0.1332], ["Si", 0.875, 0.375, 0.1332], ["Si", 0.625, 0.625, 0.1332], ["Si", 0.875, 0.875, 0.1332], ["Si", 0.0011, 0.9969, 0.0865], ["Si", 0.2494, 0.2514, 0.0883], ["Si", 0.9973, 0.5011, 0.0884], ["Si", 0.2481, 0.7531, 0.0878], ["Si", 0.5004, 0.9984, 0.0881], ["Si", 0.7496, 0.2487, 0.0904], ["Si", 0.4933, 0.5048, 0.0874], ["Si", 0.7482, 0.7514, 0.087], ["Si", 0.1292, 0.3811, 0.0437], ["Si", 0.3669, 0.1182, 0.0447], ["Si", 0.1236, 0.8708, 0.0396], ["Si", 0.3702, 0.633, 0.0404], ["Si", 0.6152, 0.3661, 0.0478], ["Si", 0.872, 0.1261, 0.044], ["Si", 0.6226, 0.8742, 0.0403], ["Si", 0.8661, 0.6196, 0.0426], ["Si", 0.9821, 0.2727, 0.0035], ["Si", 0.2655, 0.9839, 0.9949], ["Si", 0.0091, 0.7244, 0.9979], ["Si", 0.2261, 0.5277, 0.9955], ["Si", 0.5081, 0.2271, 0.0029], ["Si", 0.7264, 0.027, 0.9986], ["Si", 0.475, 0.775, 0.9936], ["Si", 0.75, 0.4668, 0.0026], ["O", 0.2989, 0.7681, 0.4955], ["O", 0.9865, 0.319, 0.6972], ["O", 0.0613, 0.5717, 0.8277], ["O", 0.0432, 0.0553, 0.8718], ["O", 0.8139, 0.5492, 0.5515], ["Y", 0.6654, 0.2276, 0.618], ["Y", 0.0288, 0.3559, 0.8252], ["Y", 0.4118, 0.2417, 0.8251], ["O", 0.3295, 0.575, 0.6582], ["O", 0.6375, 0.1445, 0.4505], ["O", 0.3438, 0.3769, 0.8739], ["O", 0.6916, 0.478, 0.9541], ["Y", 0.5971, 0.415, 0.7199], ["Y", 0.243, 0.5649, 0.8707], ["O", 0.7409, 0.0835, 0.8597], ["O", 0.7656, 0.3232, 0.4782], ["O", 0.3055, 0.0978, 0.7272], ["Y", 0.8614, 0.344, 0.5407], ["O", 0.0709, 0.0503, 0.7457], ["O", 0.4706, 0.2218, 0.5803], ["O", 0.2491, 0.9612, 0.5625], ["O", 0.2556, 0.1253, 0.6427], ["Y", 0.1322, 0.6083, 0.6423], ["O", 0.4751, 0.6018, 0.8733], ["O", 0.3781, 0.8876, 0.9825], ["O", 0.6399, 0.3913, 0.5618], ["O", 0.4508, 0.8427, 0.6193], ["O", 0.1932, 0.3053, 0.7777], ["O", 0.0267, 0.2372, 0.9543], ["O", 0.8752, 0.3794, 0.9902], ["Y", 0.3977, 0.7467, 0.686], ["Y", 0.1329, 0.7068, 0.7743], ["Y", 0.8639, 0.6421, 0.8247], ["O", 0.7579, 0.1011, 0.6674], ["Y", 0.9314, 0.4936, 0.7291], ["O", 0.536, 0.0743, 0.7929], ["O", 0.0217, 0.2125, 0.5611], ["Al", 0.61, 0.8102, 0.6158], ["Y", 0.7408, 0.2561, 0.8177], ["O", 0.4818, 0.3976, 0.7817], ["Y", 0.4008, 0.0438, 0.5979], ["O", 0.1291, 0.8644, 0.8177], ["Y", 0.4075, 0.4298, 0.6203], ["O", 0.5837, 0.284, 0.8693], ["Y", 0.7624, 0.5263, 0.6255], ["O", 0.7818, 0.9564, 0.7575], ["Y", 0.9385, 0.6987, 0.5562], ["O", 0.7554, 0.5484, 0.702], ["O", 0.5273, 0.8697, 0.7314], ["Y", 0.2979, 0.4616, 0.7383], ["Y", 0.7353, 0.7503, 0.7292], ["O", 0.124, 0.5599, 0.7169], ["Y", 0.2479, 0.2711, 0.9255], ["O", 0.8539, 0.3422, 0.6147], ["Y", 0.8992, 0.1264, 0.9072], ["Y", 0.2972, 0.7618, 0.5683], ["O", 0.9316, 0.6523, 0.6261], ["Y", 0.5694, 0.0968, 0.9049], ["O", 0.3789, 0.1159, 0.8869], ["O", 0.4598, 0.815, 0.8258], ["O", 0.777, 0.9966, 0.9494], ["O", 0.1324, 0.6453, 0.5653], ["Al", 0.1906, 0.145, 0.7665], ["O", 0.0135, 0.4515, 0.4986], ["O", 0.2687, 0.299, 0.4949], ["O", 0.5016, 0.112, 0.6636], ["Y", 0.9632, 0.9777, 0.8103], ["Y", 0.5189, 0.4375, 0.9124], ["O", 0.6808, 0.7018, 0.7958], ["Y", 0.0752, 0.0367, 0.5399], ["O", 0.6246, 0.6192, 0.4589], ["O", 0.2899, 0.4738, 0.9517], ["O", 0.9261, 0.1862, 0.7963], ["O", 0.2602, 0.8265, 0.731], ["O", 0.5252, 0.7223, 0.9476], ["Y", 0.5627, 0.2551, 0.5176], ["O", 0.2984, 0.7741, 0.8932], ["O", 0.5991, 0.3992, 0.649], ["Y", 0.0486, 0.2605, 0.6297], ["O", 0.504, 0.4343, 0.4841], ["Y", 0.4936, 0.6181, 0.8003], ["O", 0.7686, 0.7745, 0.4976], ["O", 0.7324, 0.1649, 0.5501], ["O", 0.4528, 0.2781, 0.9568], ["O", 0.3846, 0.5511, 0.56], ["O", 0.2914, 0.5912, 0.7975], ["Y", 0.8986, 0.1562, 0.7216], ["Al", 0.3641, 0.1782, 0.6821], ["Y", 0.2064, 0.4627, 0.5367], ["O", 0.2055, 0.798, 0.6431], ["O", 0.5354, 0.008, 0.5015], ["O", 0.2656, 0.0837, 0.8123], ["O", 0.1054, 0.4054, 0.8914], ["Y", 0.843, 0.9479, 0.6322], ["O", 0.1062, 0.6143, 0.9793], ["Y", 0.6199, 0.0536, 0.7216], ["O", 0.8299, 0.6086, 0.8932], ["Y", 0.376, 0.9356, 0.7773], ["O", 0.5857, 0.8865, 0.8913], ["O", 0.6136, 0.1264, 0.9829], ["Y", 0.166, 0.9697, 0.6828], ["Y", 0.7731, 0.792, 0.9169], ["O", 0.9261, 0.7002, 0.7559], ["O", 0.7055, 0.245, 0.7428], ["O", 0.939, 0.9923, 0.4851], ["Y", 0.75, 0.9766, 0.5234], ["O", 0.928, 0.9096, 0.5674], ["O", 0.6747, 0.932, 0.5865], ["Y", 0.6024, 0.5655, 0.5349], ["O", 0.382, 0.3343, 0.6902], ["O", 0.2179, 0.0506, 0.951], ["Al", 0.4622, 0.7651, 0.8893], ["O", 0.1835, 0.4099, 0.6064], ["Y", 0.9231, 0.4543, 0.9207], ["Y", 0.2253, 0.9635, 0.8766], ["O", 0.8717, 0.3107, 0.8766], ["O", 0.1254, 0.1192, 0.464], ["O", 0.6201, 0.6588, 0.5981], ["O", 0.0017, 0.0581, 0.6569], ["O", 0.14, 0.6145, 0.4622], ["O", 0.8383, 0.8416, 0.8508], ["O", 0.9365, 0.783, 0.9576], ["Y", 0.6545, 0.9099, 0.8207], ["O", 0.7067, 0.8214, 0.6627], ["O", 0.4834, 0.5944, 0.7276], ["O", 0.8598, 0.4419, 0.7942]]}, "definitions": "The barrier for holes is the channel's valence edge less the insulator's, and that for electrons is the insulator's conduction edge less the channel's. By our own rule, the glass's valence edge passes over one filled level for every 20 anions, which in oxides usually puts it 0.2 to 0.7 eV under the highest, and with nitrogen can put it further. Its conduction edge passes over up to as many empty levels that are spread over fewer than ten atoms.", "run_times": ["r²SCAN and HSE06 on the channel's crystal in our DFT code (8 atoms): 26 s on 16 vCPUs (Intel Xeon).", "melt, quench and vibrations of the glass with PET-MAD, 6 runs (100 atoms): 1,407 to 1,757 s each on 4 vCPUs (AMD EPYC).", "r²SCAN relaxation of the glass in our DFT code, 6 runs (100 atoms): 154 to 314 s each on 16 vCPUs (AMD EPYC).", "levels of the glass in our DFT code, once with HSE06 and twice with dielectric-dependent PBE0, 6 runs (100 atoms): 286 to 358 s each on 16 vCPUs (AMD EPYC, Intel Xeon).", "melt and quench of the insulator on the channel with PET-MAD, 10 runs (214 atoms): 982 to 1,627 s each on 16 vCPUs (AMD EPYC).", "r²SCAN relaxation of the stack in our DFT code, 10 runs (214 atoms): 129 to 300 s each on 16 vCPUs (AMD EPYC, Intel Xeon)."]}